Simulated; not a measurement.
{"material": "TiGa₃ on In₂AsP(110)", "family": "metallic compounds on III–V and II–VI semiconductors", "design": {"semiconductor": "In2AsP", "face": "(110)", "contact": "TiGa3"}, "name": "TiGa₃ on In₂AsP(110)", "semiconductor": "In2AsP", "semiconductor_face": "(110)", "contact": "TiGa3", "contact_structure": "relaxed from COD 1533859", "contact_space_group": "I4/mmm", "spin": "none, so any magnetic order is left out", "terminating_element": null, "segregated_element": null, "method": "Periodic cells of alternating semiconductor and contact, each with two interfaces and its own orientation of the contact, which takes the strain. The learned potential PET-MAD chose each cell's endings and arrangement. Our DFT code then relaxed all but the semiconductor's middle in r²SCAN (with that build's own PAW datasets, at 480 eV). That build's own runs of the bulk crystals set its energies and levels against tables of the crystals' lattices, energies of formation and HSE06 band edges. Those tables and the comparison with measurements were made beforehand, with older builds of our DFT code. A barrier joins r²SCAN's Fermi level to the bulk's HSE06 band edges through the electrostatic potential in that middle, with spin–orbit coupling in the valence edge. It and the interface energy are means of the cell's two interfaces. The interface energy is against the bulk semiconductor and the strained contact, whose strain energy is the learned potential's, at the chemical potentials given, which are in the middle of any range that is left free, and against the pure element for any added atoms. That with no reservoir has each cell at the potentials that favour it least, of those that the two crystals allow with the difference between the two mixed elements held as given. A relaxation has settled once its forces are under 0.12 eV/Å and the next step promises under 0.03 eV, or once they are under 0.35 eV/Å and two steps have gained under 0.03 eV.", "check_against_measurements": {"summary": "This method failed its comparison with measurements on such contacts. Against 47 published barriers of cleanly laid contacts on III–V crystals, nearly all pure metals and two on an antimony-covered face, it was 0.30 eV off (root mean square), and 0.19 eV too low on average. The difference between two contacts on one crystal was 0.22 eV off, which is worse than the 0.17 eV of predicting none, though the difference between two semiconductors under one metal did beat that. These compounds, the ordered alloys and interface energies are unchecked. So these values are this method's, and aren't known to be a real contact's.", "properties": {}}, "notes": ["arsenic's chemical potential is against its layers as r²SCAN relaxed them, which lie much further apart than in grey arsenic", "every interface is clean and at 0 K; the search lets the outer 3 to 4 Å of each crystal mix, which for a reactive metal can take up most or all of the contact, as that may be only 11 Å thick", "the search is short and can miss the lowest arrangement, and the barriers have no image lowering or band bending", "the k-mesh is shifted to leave out the zone's centre, so states at a band's very edge aren't sampled; a negative barrier means that the Fermi level lies in the band, and its size is rough", "VASP supplied the band edges' small steps from the k-mesh to the true extrema, and the spin–orbit shift", "the two mixed elements' chemical potentials differ as the energies of formation of InAs and InP do, or as nearly as the contact allows", "In₂AsP is an ordered crystal, which stands for the alloy with equal parts"], "caution": "Some of these results are doubtful; see the notes after them.", "electron_barrier_eV": -0.1, "hole_barrier_eV": 0.85, "hse06_band_gap_eV": 0.75, "interface_energy_J_per_m2": 1.03, "interface_energy_with_no_reservoir_J_per_m2": 1.34, "values_are": "means over the cells", "cells_without_a_result": 0, "barrier_standard_error_eV": 0.08, "barrier_standard_error_is": "from the 0.14 eV by which such a contact's cells usually scatter", "chemical_potentials_against_the_elements_eV": {"In": -0.37, "As": -0.39, "P": -0.37, "Ti": -0.8, "Ga": -0.27}, "cells": [{"contact_face": "(101)", "contact_strains_percent": [-0.4, -4.6], "area_angstrom2": 102.0, "formula": "As24Ga62In52P29Ti25", "electron_barrier_eV": -0.17, "hole_barrier_eV": 0.92, "interface_energy_J_per_m2": 0.92, "rough_electron_barriers_at_the_semiconductors_upper_and_lower_faces_from_the_field_in_its_middle_eV": [-0.27, -0.07], "k_mesh": [4, 2, 1], "largest_force_eV_per_angstrom": 0.074, "relaxation_settled": true, "thickest_mixed_layer_angstrom": 1.4, "contact_atoms": 87, "contact_atoms_over_3.6_angstrom_from_the_semiconductors": 54, "structure_from_the_learned_potential": {"lattice_angstrom": [[-4.248, 6.001, 0.0], [-12.744, -6.001, 0.0], [4.207, -1.609, 40.751]], "species": ["Ga", "Ga", "Ga", "Ga", "Ga", "Ga", "Ga", "Ga", "Ga", "Ga", "Ga", "Ga", "Ti", "Ti", "Ti", "Ti", "Ti", "Ti", "P", "P", "Ga", "Ga", "P", "Ga", "Ti", "In", "P", "P", "In", "In", "In", "As", "In", "As", "In", "In", "As", "As", "In", "P", "In", "P", "In", "In", "P", "In", "P", "As", "As", "As", "As", "In", "In", "In", "In", "In", "P", "In", "P", "In", "P", "In", "P", "As", "As", "As", "As", "In", "In", "In", "In", "In", "P", "In", "P", "In", "P", "In", "P", "As", "As", "As", "As", "In", "In", "In", "In", "In", "P", "In", "P", "In", "P", "In", "P", "As", "In", "As", "In", "In", "In", "As", "As", "P", "In", "In", "P", "In", "In", "P", "P", "In", "As", "As", "In", "As", "In", "In", "As", "In", "P", "In", "P", "In", "P", "P", "In", "Ga", "Ga", "Ga", "Ga", "Ga", "Ti", "Ti", "Ti", "Ti", "Ti", "Ti", "Ga", "Ga", "Ga", "Ga", "Ga", "Ga", "Ga", "Ga", "Ga", "Ga", "Ga", "Ga", "Ga", "Ga", "Ga", "Ga", "Ga", "Ga", "Ti", "Ti", "Ti", "Ti", "Ti", "Ti", "Ga", "Ga", "Ga", "Ga", "Ga", "Ga", "Ga", "Ga", "Ga", "Ga", "Ga", "Ga", "Ga", "Ga", "Ga", "Ga", "Ga", "Ga", "Ti", "Ti", "Ti", "Ti", "Ti", "Ti", "Ga", "Ga", "Ga", "Ga", "Ga", "Ga"], "cartesian_positions_angstrom": [[-4.746, -1.688, -15.889], [-5.459, 3.337, -15.781], [-1.927, 2.388, -15.782], [-11.887, 0.53, -15.718], [-11.103, -4.478, -15.715], [-8.199, -0.464, -15.624], [-16.01, -1.17, -14.962], [-2.491, -0.164, -14.945], [-12.526, -2.124, -14.916], [-8.888, -3.053, -14.88], [-9.537, 1.762, -14.828], [-6.11, 0.818, -14.82], [-10.299, -0.747, -14.106], [-6.526, -1.837, -14.03], [-3.832, 2.163, -13.974], [-13.033, -4.844, -13.973], [-13.881, 0.165, -13.935], [-7.396, 3.283, -13.915], [-4.498, -0.504, -13.473], [-5.308, 4.434, -13.29], [-10.833, -3.107, -13.244], [-11.78, 1.71, -13.156], [-14.412, -2.58, -13.24], [-9.506, 2.377, -12.158], [-16.065, -1.148, -12.12], [-8.369, -0.464, -12.021], [-10.993, -4.919, -11.876], [-7.061, 1.891, -11.838], [-11.83, -0.725, -11.783], [-1.534, 1.192, -11.51], [-4.552, 0.879, -11.261], [-4.266, 4.577, -9.722], [-10.534, 2.971, -9.661], [-8.507, -1.632, -9.621], [-10.579, -3.3, -9.583], [-6.53, 3.158, -9.592], [-4.354, -1.18, -9.555], [-12.658, -1.641, -9.494], [-2.196, 2.941, -9.385], [-10.548, 1.526, -7.496], [-8.486, -0.011, -7.493], [-6.451, 1.589, -7.494], [-16.973, 0.004, -7.466], [-12.629, 0.04, -7.435], [-10.567, -4.614, -7.405], [-4.329, 0.148, -7.338], [-2.117, 1.463, -7.336], [-12.744, -1.5, -5.309], [-8.496, -1.5, -5.309], [-4.248, -1.5, -5.309], [-4.248, 4.501, -5.309], [-2.124, 2.953, -5.309], [-10.62, -3.048, -5.309], [-10.62, 2.953, -5.309], [-6.372, 2.953, -5.309], [-12.744, 0.047, -3.186], [-2.124, 1.5, -3.186], [-8.496, 0.047, -3.186], [-10.62, -4.501, -3.186], [-4.248, 0.047, -3.186], [-10.62, 1.5, -3.186], [-12.744, -5.954, -3.186], [-6.372, 1.5, -3.186], [-12.744, -1.5, -1.062], [-8.496, -1.5, -1.062], [-4.248, -1.5, -1.062], [-4.248, 4.501, -1.062], [-2.124, 2.953, -1.062], [-10.62, -3.048, -1.062], [-10.62, 2.953, -1.062], [-6.372, 2.953, -1.062], [-12.744, 0.047, 1.062], [-2.124, 1.5, 1.062], [-8.496, 0.047, 1.062], [-10.62, -4.501, 1.062], [-4.248, 0.047, 1.062], [-10.62, 1.5, 1.062], [-12.744, -5.954, 1.062], [-6.372, 1.5, 1.062], [-12.744, -1.5, 3.186], [-8.496, -1.5, 3.186], [-4.248, -1.5, 3.186], [-4.248, 4.501, 3.186], [-2.124, 2.953, 3.186], [-10.62, -3.048, 3.186], [-10.62, 2.953, 3.186], [-6.372, 2.953, 3.186], [-12.744, 0.047, 5.309], [-2.124, 1.5, 5.309], [-8.496, 0.047, 5.309], [-10.62, -4.501, 5.309], [-4.248, 0.047, 5.309], [-10.62, 1.5, 5.309], [-12.744, -5.954, 5.309], [-6.372, 1.5, 5.309], [-4.265, 4.421, 7.371], [-10.591, -3.057, 7.396], [-12.7, -1.521, 7.41], [-2.099, 2.949, 7.415], [-10.633, 2.97, 7.447], [-6.422, 2.935, 7.451], [-8.506, -1.468, 7.468], [-4.271, -1.474, 7.484], [-10.603, -4.702, 9.379], [-4.283, 5.942, 9.468], [-12.639, 0.034, 9.507], [-2.11, 1.449, 9.511], [-8.57, 0.149, 9.546], [-4.286, 0.104, 9.598], [-6.432, 1.548, 9.659], [-10.634, 1.636, 9.695], [-10.542, -3.3, 11.438], [-12.652, -1.732, 11.471], [-8.628, -1.535, 11.573], [-2.143, 2.907, 11.589], [-4.293, 4.391, 11.601], [-6.299, -2.737, 11.769], [-6.551, 3.007, 11.799], [-4.195, -1.175, 11.884], [-12.581, -5.91, 13.547], [-14.524, 1.172, 13.572], [-12.624, -0.559, 13.757], [-1.838, 1.704, 13.892], [-9.323, -1.022, 14.043], [-6.714, 2.311, 14.337], [-6.131, -2.833, 14.376], [-3.923, -0.488, 14.617], [-7.169, 0.214, 15.224], [-10.856, 1.167, 15.324], [-13.668, -2.532, 15.356], [-9.993, -3.409, 15.41], [-4.382, 4.364, 15.518], [-8.542, 2.793, 16.031], [-14.904, -0.126, 16.106], [-1.451, 0.836, 16.129], [-5.09, 1.892, 16.135], [-7.71, -2.181, 16.207], [-11.359, -1.169, 16.265], [-6.467, 4.308, 16.931], [-12.005, -3.758, 16.948], [-12.74, 1.262, 17.059], [-2.784, 3.204, 17.065], [-5.578, -0.736, 17.052], [-9.133, 0.288, 17.076], [-3.418, 0.628, 17.844], [-4.099, 5.633, 17.915], [-6.964, 1.637, 17.912], [-10.438, 2.618, 17.947], [-13.331, -1.325, 17.946], [-9.716, -2.267, 17.986], [-4.764, 3.066, 18.789], [-8.235, 4.027, 18.798], [-11.089, 0.06, 18.841], [-7.501, -0.957, 18.839], [-14.658, 1.056, 18.793], [-13.892, -3.971, 18.798], [-5.328, 0.446, 19.68], [-8.874, 1.44, 19.729], [-11.714, -2.553, 19.664], [-8.179, -3.564, 19.693], [-15.26, -1.56, 19.704], [-1.813, -0.54, 19.677], [-3.141, 1.847, 20.508], [-6.682, 2.842, 20.566], [-9.503, -1.156, 20.571], [-5.959, -2.173, 20.565], [-13.07, -0.15, 20.557], [-12.337, -5.156, 20.561], [-4.452, 4.232, 21.457], [-3.749, -0.779, 21.449], [-10.829, 1.254, 21.477], [-7.264, 0.228, 21.476], [-10.124, -3.753, 21.465], [-13.645, -2.776, 21.449], [-5.046, 1.613, 22.303], [-8.588, 2.619, 22.374], [-11.434, -1.366, 22.326], [-7.894, -2.374, 22.344], [-14.987, -0.381, 22.352], [-1.52, 0.622, 22.319], [-5.674, -1.01, 23.256], [-9.236, 0.028, 23.208], [-12.063, -3.979, 23.243], [-12.785, 1.019, 23.223], [-2.825, 3.007, 23.225], [-6.405, 4.016, 23.204], [-3.488, 0.419, 24.06], [-7.009, 1.403, 24.108], [-9.858, -2.548, 24.07], [-10.56, 2.449, 24.073], [-13.358, -1.572, 24.046], [-4.236, 5.4, 24.076]]}, "structure_relaxed_in_r2scan": {"lattice_angstrom": [[-4.248, 6.001, 0.0], [-12.744, -6.001, 0.0], [4.22, -1.586, 40.778]], "species": ["Ga", "Ga", "Ga", "Ga", "Ga", "Ga", "Ga", "Ga", "Ga", "Ga", "Ga", "Ga", "Ti", "Ti", "Ti", "Ti", "Ti", "Ti", "P", "P", "Ga", "Ga", "P", "Ga", "Ti", "In", "P", "P", "In", "In", "In", "As", "In", "As", "In", "In", "As", "As", "In", "P", "In", "P", "In", "In", "P", "In", "P", "As", "As", "As", "As", "In", "In", "In", "In", "In", "P", "In", "P", "In", "P", "In", "P", "As", "As", "As", "As", "In", "In", "In", "In", "In", "P", "In", "P", "In", "P", "In", "P", "As", "As", "As", "As", "In", "In", "In", "In", "In", "P", "In", "P", "In", "P", "In", "P", "As", "In", "As", "In", "In", "In", "As", "As", "P", "In", "In", "P", "In", "In", "P", "P", "In", "As", "As", "In", "As", "In", "In", "As", "In", "P", "In", "P", "In", "P", "P", "In", "Ga", "Ga", "Ga", "Ga", "Ga", "Ti", "Ti", "Ti", "Ti", "Ti", "Ti", "Ga", "Ga", "Ga", "Ga", "Ga", "Ga", "Ga", "Ga", "Ga", "Ga", "Ga", "Ga", "Ga", "Ga", "Ga", "Ga", "Ga", "Ga", "Ti", "Ti", "Ti", "Ti", "Ti", "Ti", "Ga", "Ga", "Ga", "Ga", "Ga", "Ga", "Ga", "Ga", "Ga", "Ga", "Ga", "Ga", "Ga", "Ga", "Ga", "Ga", "Ga", "Ga", "Ti", "Ti", "Ti", "Ti", "Ti", "Ti", "Ga", "Ga", "Ga", "Ga", "Ga", "Ga"], "cartesian_positions_angstrom": [[-4.751, -1.686, -15.903], [-5.484, 3.272, -15.781], [-1.934, 2.339, -15.78], [-11.908, 0.491, -15.759], [-11.115, -4.516, -15.723], [-8.248, -0.493, -15.644], [-16.023, -1.197, -14.971], [-2.498, -0.171, -14.935], [-12.517, -2.165, -14.941], [-8.93, -3.053, -14.902], [-9.543, 1.747, -14.842], [-6.214, 0.832, -14.786], [-10.324, -0.739, -14.096], [-6.524, -1.845, -14.035], [-3.83, 2.163, -13.95], [-13.02, -4.885, -13.919], [-13.891, 0.122, -13.919], [-7.419, 3.314, -13.89], [-4.524, -0.489, -13.517], [-5.276, 4.424, -13.328], [-10.85, -3.116, -13.228], [-11.764, 1.685, -13.281], [-14.407, -2.547, -13.298], [-9.561, 2.217, -12.13], [-16.058, -1.183, -12.1], [-8.344, -0.53, -12.032], [-10.963, -4.938, -11.857], [-7.09, 1.897, -11.822], [-11.828, -0.728, -11.794], [-1.57, 1.225, -11.509], [-4.572, 0.889, -11.292], [-4.27, 4.586, -9.7], [-10.49, 2.956, -9.66], [-8.491, -1.665, -9.618], [-10.59, -3.318, -9.594], [-6.543, 3.187, -9.602], [-4.356, -1.143, -9.568], [-12.628, -1.592, -9.479], [-2.135, 2.97, -9.404], [-10.524, 1.532, -7.469], [-8.476, -0.026, -7.508], [-6.45, 1.602, -7.492], [-16.972, 0.012, -7.463], [-12.604, 0.057, -7.426], [-10.562, -4.609, -7.391], [-4.313, 0.164, -7.346], [-2.105, 1.487, -7.333], [-12.744, -1.5, -5.309], [-8.496, -1.5, -5.309], [-4.248, -1.5, -5.309], [-4.248, 4.501, -5.309], [-2.124, 2.953, -5.309], [-10.62, -3.048, -5.309], [-10.62, 2.953, -5.309], [-6.372, 2.953, -5.309], [-12.744, 0.047, -3.186], [-2.124, 1.5, -3.186], [-8.496, 0.047, -3.186], [-10.62, -4.501, -3.186], [-4.248, 0.047, -3.186], [-10.62, 1.5, -3.186], [-12.744, -5.954, -3.186], [-6.372, 1.5, -3.186], [-12.744, -1.5, -1.062], [-8.496, -1.5, -1.062], [-4.248, -1.5, -1.062], [-4.248, 4.501, -1.062], [-2.124, 2.953, -1.062], [-10.62, -3.048, -1.062], [-10.62, 2.953, -1.062], [-6.372, 2.953, -1.062], [-12.744, 0.047, 1.062], [-2.124, 1.5, 1.062], [-8.496, 0.047, 1.062], [-10.62, -4.501, 1.062], [-4.248, 0.047, 1.062], [-10.62, 1.5, 1.062], [-12.744, -5.954, 1.062], [-6.372, 1.5, 1.062], [-12.744, -1.5, 3.186], [-8.496, -1.5, 3.186], [-4.248, -1.5, 3.186], [-4.248, 4.501, 3.186], [-2.124, 2.953, 3.186], [-10.62, -3.048, 3.186], [-10.62, 2.953, 3.186], [-6.372, 2.953, 3.186], [-12.744, 0.047, 5.309], [-2.124, 1.5, 5.309], [-8.496, 0.047, 5.309], [-10.62, -4.501, 5.309], [-4.248, 0.047, 5.309], [-10.62, 1.5, 5.309], [-12.744, -5.954, 5.309], [-6.372, 1.5, 5.309], [-4.268, 4.433, 7.371], [-10.591, -3.052, 7.402], [-12.701, -1.507, 7.41], [-2.095, 2.961, 7.416], [-10.637, 2.971, 7.454], [-6.422, 2.936, 7.454], [-8.509, -1.456, 7.469], [-4.274, -1.473, 7.46], [-10.606, -4.69, 9.375], [-4.282, 5.942, 9.488], [-12.64, 0.036, 9.526], [-2.104, 1.466, 9.49], [-8.568, 0.157, 9.561], [-4.27, 0.102, 9.577], [-6.416, 1.548, 9.634], [-10.636, 1.65, 9.688], [-10.527, -3.274, 11.436], [-12.643, -1.712, 11.48], [-8.625, -1.495, 11.599], [-2.126, 2.918, 11.589], [-4.284, 4.412, 11.615], [-6.283, -2.694, 11.758], [-6.544, 3.008, 11.778], [-4.168, -1.139, 11.853], [-12.567, -5.891, 13.585], [-14.498, 1.188, 13.546], [-12.61, -0.557, 13.797], [-1.844, 1.697, 13.875], [-9.317, -1.053, 14.086], [-6.69, 2.316, 14.308], [-6.128, -2.863, 14.338], [-3.912, -0.556, 14.634], [-7.148, 0.216, 15.225], [-10.84, 1.168, 15.34], [-13.667, -2.549, 15.363], [-10.018, -3.413, 15.401], [-4.391, 4.34, 15.512], [-8.526, 2.777, 16.008], [-14.923, -0.142, 16.102], [-1.448, 0.832, 16.137], [-5.096, 1.88, 16.132], [-7.679, -2.208, 16.198], [-11.363, -1.184, 16.274], [-6.469, 4.332, 16.955], [-11.999, -3.772, 16.953], [-12.74, 1.248, 17.045], [-2.777, 3.218, 17.086], [-5.605, -0.714, 17.098], [-9.136, 0.27, 17.052], [-3.426, 0.632, 17.851], [-4.112, 5.605, 17.911], [-6.983, 1.656, 17.923], [-10.429, 2.586, 17.937], [-13.34, -1.344, 17.946], [-9.719, -2.316, 17.968], [-4.759, 3.056, 18.802], [-8.259, 4.02, 18.832], [-11.093, 0.029, 18.833], [-7.512, -0.99, 18.85], [-14.655, 1.041, 18.805], [-13.906, -3.98, 18.821], [-5.343, 0.449, 19.689], [-8.878, 1.433, 19.745], [-11.711, -2.57, 19.682], [-8.17, -3.567, 19.696], [-15.265, -1.563, 19.709], [-1.82, -0.544, 19.681], [-3.139, 1.858, 20.548], [-6.684, 2.856, 20.597], [-9.517, -1.15, 20.586], [-5.96, -2.17, 20.597], [-13.062, -0.142, 20.582], [-12.333, -5.153, 20.574], [-4.461, 4.214, 21.462], [-3.752, -0.784, 21.454], [-10.841, 1.228, 21.476], [-7.282, 0.212, 21.467], [-10.124, -3.77, 21.469], [-13.651, -2.774, 21.458], [-5.067, 1.609, 22.316], [-8.6, 2.618, 22.381], [-11.436, -1.375, 22.336], [-7.905, -2.383, 22.336], [-14.997, -0.386, 22.338], [-1.526, 0.614, 22.302], [-5.68, -0.985, 23.249], [-9.234, 0.043, 23.222], [-12.062, -3.977, 23.269], [-12.784, 1.029, 23.247], [-2.812, 3.012, 23.25], [-6.412, 4.03, 23.236], [-3.484, 0.427, 24.046], [-7.012, 1.422, 24.138], [-9.844, -2.531, 24.084], [-10.557, 2.48, 24.092], [-13.359, -1.55, 24.066], [-4.248, 5.413, 24.09]]}}, {"contact_face": "(101)", "contact_strains_percent": [-0.3, -4.7], "area_angstrom2": 102.0, "formula": "As28Ga66In52P24Ti18", "electron_barrier_eV": 0.04, "hole_barrier_eV": 0.72, "interface_energy_J_per_m2": 1.19, "rough_electron_barriers_at_the_semiconductors_upper_and_lower_faces_from_the_field_in_its_middle_eV": [0.09, -0.02], "k_mesh": [4, 2, 1], "largest_force_eV_per_angstrom": 0.077, "relaxation_settled": true, "thickest_mixed_layer_angstrom": 0.0, "contact_atoms": 84, "contact_atoms_over_3.6_angstrom_from_the_semiconductors": 66, "structure_from_the_learned_potential": {"lattice_angstrom": [[4.248, 6.001, 0.0], [-12.744, 6.001, 0.0], [-1.006, -0.935, 41.568]], "species": ["Ti", "Ti", "Ti", "Ti", "Ti", "Ti", "Ga", "Ga", "Ga", "Ga", "Ga", "Ga", "Ga", "Ga", "Ga", "Ga", "Ga", "Ga", "Ga", "Ga", "Ga", "As", "In", "As", "In", "In", "As", "As", "In", "In", "In", "P", "P", "P", "P", "In", "In", "As", "As", "In", "In", "As", "In", "As", "In", "In", "In", "P", "P", "P", "In", "In", "P", "As", "As", "As", "As", "In", "In", "In", "In", "In", "P", "In", "P", "In", "P", "In", "P", "As", "As", "As", "As", "In", "In", "In", "In", "In", "P", "In", "P", "In", "P", "In", "P", "As", "As", "As", "As", "In", "In", "In", "In", "In", "P", "In", "P", "In", "P", "In", "P", "In", "In", "As", "As", "In", "In", "As", "As", "P", "P", "In", "In", "P", "In", "P", "In", "As", "In", "In", "As", "In", "As", "As", "In", "Ga", "Ga", "Ga", "Ga", "Ga", "Ga", "Ga", "Ga", "Ga", "Ga", "Ga", "Ga", "Ga", "Ga", "Ga", "Ti", "Ti", "Ti", "Ti", "Ti", "Ti", "Ga", "Ga", "Ga", "Ga", "Ga", "Ga", "Ga", "Ga", "Ga", "Ga", "Ga", "Ga", "Ga", "Ga", "Ga", "Ga", "Ga", "Ga", "Ti", "Ti", "Ti", "Ti", "Ti", "Ti", "Ga", "Ga", "Ga", "Ga", "Ga", "Ga", "Ga", "Ga", "Ga", "Ga", "Ga", "Ga", "Ga", "Ga", "Ga", "Ga", "Ga", "Ga"], "cartesian_positions_angstrom": [[-3.982, 6.664, -18.32], [-1.207, 2.658, -18.362], [-6.095, 3.644, -18.326], [-8.894, 7.6, -18.249], [-6.817, 10.643, -18.185], [0.983, 5.702, -18.178], [-4.441, 9.109, -17.424], [-11.765, 7.147, -17.555], [-9.547, 10.178, -17.496], [-6.622, 6.05, -17.386], [-3.909, 2.436, -17.431], [-1.814, 5.134, -17.374], [0.796, 3.454, -16.613], [-6.843, 8.388, -16.397], [-2.265, 7.566, -16.349], [-4.375, 4.885, -16.317], [-9.039, 5.399, -16.252], [-1.956, 1.249, -16.173], [-7.762, 11.122, -15.838], [-9.831, 7.905, -15.852], [0.126, 5.871, -15.657], [-8.445, 4.511, -13.979], [-2.115, 8.774, -13.946], [-4.234, 4.37, -13.927], [-2.134, 2.721, -13.92], [-6.302, 8.877, -13.806], [-8.402, 10.57, -13.613], [-0.074, 4.475, -13.688], [2.16, 3.042, -13.616], [-8.478, 6.031, -11.789], [-4.226, 5.988, -11.782], [-6.335, 7.448, -11.696], [-2.146, 7.489, -11.705], [-2.135, 1.528, -11.629], [-10.56, 7.543, -11.567], [-0.009, 6.083, -11.589], [0.027, 0.187, -11.554], [-8.493, 4.505, -9.626], [-4.263, 4.493, -9.605], [-6.347, 8.932, -9.572], [-2.142, 8.944, -9.574], [-8.454, 10.51, -9.536], [-2.135, 2.975, -9.511], [0.005, 4.496, -9.511], [-10.586, 8.995, -9.459], [-8.483, 6.028, -7.454], [-4.253, 6.038, -7.45], [-2.135, 7.505, -7.444], [-6.369, 7.495, -7.444], [-2.121, 1.495, -7.421], [0.012, 0.058, -7.41], [-0.008, 6.068, -7.406], [-10.6, 7.487, -7.404], [-8.496, 4.501, -5.309], [-4.248, 4.501, -5.309], [-8.496, 10.502, -5.309], [0.0, 4.501, -5.309], [-6.372, 8.954, -5.309], [-2.124, 8.954, -5.309], [-10.62, 8.954, -5.309], [-2.124, 2.953, -5.309], [-8.496, 6.048, -3.186], [-6.372, 7.501, -3.186], [-4.248, 6.048, -3.186], [-2.124, 7.501, -3.186], [0.0, 0.047, -3.186], [-10.62, 7.501, -3.186], [-0.0, 6.048, -3.186], [-2.124, 1.5, -3.186], [-8.496, 4.501, -1.062], [-4.248, 4.501, -1.062], [-8.496, 10.502, -1.062], [-0.0, 4.501, -1.062], [-6.372, 8.954, -1.062], [-2.124, 8.954, -1.062], [-10.62, 8.954, -1.062], [-2.124, 2.953, -1.062], [-8.496, 6.048, 1.062], [-6.372, 7.501, 1.062], [-4.248, 6.048, 1.062], [-2.124, 7.501, 1.062], [0.0, 0.047, 1.062], [-10.62, 7.501, 1.062], [-0.0, 6.048, 1.062], [-2.124, 1.5, 1.062], [-8.496, 4.501, 3.186], [-4.248, 4.501, 3.186], [-8.496, 10.502, 3.186], [-0.0, 4.501, 3.186], [-6.372, 8.954, 3.186], [-2.124, 8.954, 3.186], [-10.62, 8.954, 3.186], [-2.124, 2.953, 3.186], [-8.496, 6.048, 5.309], [-6.372, 7.501, 5.309], [-4.248, 6.048, 5.309], [-2.124, 7.501, 5.309], [0.0, 0.047, 5.309], [-10.62, 7.501, 5.309], [-0.0, 6.048, 5.309], [-2.124, 1.5, 5.309], [-6.357, 8.976, 7.385], [2.079, 2.991, 7.368], [-8.515, 10.478, 7.409], [-8.467, 4.488, 7.435], [-2.147, 2.972, 7.428], [-2.092, 8.95, 7.438], [-4.244, 4.541, 7.49], [-0.03, 4.541, 7.502], [-10.657, 7.411, 9.362], [-6.362, 7.513, 9.476], [-0.093, 0.084, 9.471], [-8.485, 6.064, 9.536], [-2.175, 1.543, 9.582], [-4.217, 6.098, 9.639], [-2.105, 7.555, 9.615], [-0.015, 6.06, 9.687], [-8.586, 10.407, 11.503], [-6.318, 8.951, 11.585], [-10.69, 8.756, 11.48], [-8.491, 4.589, 11.724], [-2.115, 8.995, 11.76], [0.006, 4.41, 11.814], [-4.21, 4.571, 11.808], [-2.165, 2.851, 11.818], [-6.51, 7.23, 13.587], [3.396, 5.142, 13.654], [-8.711, 5.706, 13.92], [-10.705, 7.339, 13.718], [-4.152, 5.283, 14.181], [-1.939, 1.541, 14.204], [0.527, 4.458, 14.249], [-2.124, 8.037, 14.227], [-7.336, 9.487, 14.6], [-6.776, 4.632, 15.257], [0.036, 6.85, 15.256], [-4.673, 7.737, 15.282], [-1.914, 3.873, 15.291], [-11.762, 5.83, 15.437], [-9.73, 8.865, 15.451], [-7.488, 7.275, 16.145], [2.428, 5.39, 16.054], [0.359, 2.33, 16.089], [-5.291, 10.296, 16.242], [-4.607, 3.345, 16.19], [-2.492, 6.283, 16.229], [-3.057, 8.815, 17.043], [-0.224, 4.865, 17.041], [-7.993, 9.828, 17.193], [-5.195, 5.843, 17.058], [-2.356, 1.867, 16.982], [-10.087, 6.836, 17.127], [-5.718, 8.337, 17.92], [-2.9, 4.382, 17.938], [2.013, 3.432, 17.908], [-7.806, 5.357, 17.917], [-0.762, 7.403, 17.926], [-0.102, 0.427, 17.91], [-3.492, 6.966, 18.845], [-0.679, 2.972, 18.82], [-8.451, 7.936, 18.891], [-5.606, 3.964, 18.848], [1.458, 5.995, 18.814], [-6.308, 10.966, 18.881], [-1.263, 5.521, 19.705], [-11.172, 7.522, 19.73], [-6.222, 6.503, 19.742], [-3.374, 2.525, 19.732], [-9.054, 10.515, 19.712], [-4.094, 9.51, 19.719], [-1.875, 8.048, 20.598], [0.959, 4.082, 20.558], [-6.807, 9.048, 20.619], [-3.968, 5.09, 20.592], [-1.159, 1.065, 20.582], [-8.926, 6.054, 20.646], [-4.571, 7.636, 21.51], [-1.736, 3.692, 21.547], [-9.507, 8.633, 21.547], [-6.7, 4.636, 21.525], [0.341, 6.637, 21.512], [-11.622, 5.597, 21.526], [-2.298, 6.182, 22.464], [0.52, 2.206, 22.292], [-7.248, 7.183, 22.45], [-4.421, 3.227, 22.307], [2.588, 5.184, 22.348], [-5.123, 10.162, 22.424]]}, "structure_relaxed_in_r2scan": {"lattice_angstrom": [[4.248, 6.001, 0.0], [-12.744, 6.001, 0.0], [-1.065, -0.921, 41.574]], "species": ["Ti", "Ti", "Ti", "Ti", "Ti", "Ti", "Ga", "Ga", "Ga", "Ga", "Ga", "Ga", "Ga", "Ga", "Ga", "Ga", "Ga", "Ga", "Ga", "Ga", "Ga", "As", "In", "As", "In", "In", "As", "As", "In", "In", "In", "P", "P", "P", "P", "In", "In", "As", "As", "In", "In", "As", "In", "As", "In", "In", "In", "P", "P", "P", "In", "In", "P", "As", "As", "As", "As", "In", "In", "In", "In", "In", "P", "In", "P", "In", "P", "In", "P", "As", "As", "As", "As", "In", "In", "In", "In", "In", "P", "In", "P", "In", "P", "In", "P", "As", "As", "As", "As", "In", "In", "In", "In", "In", "P", "In", "P", "In", "P", "In", "P", "In", "In", "As", "As", "In", "In", "As", "As", "P", "P", "In", "In", "P", "In", "P", "In", "As", "In", "In", "As", "In", "As", "As", "In", "Ga", "Ga", "Ga", "Ga", "Ga", "Ga", "Ga", "Ga", "Ga", "Ga", "Ga", "Ga", "Ga", "Ga", "Ga", "Ti", "Ti", "Ti", "Ti", "Ti", "Ti", "Ga", "Ga", "Ga", "Ga", "Ga", "Ga", "Ga", "Ga", "Ga", "Ga", "Ga", "Ga", "Ga", "Ga", "Ga", "Ga", "Ga", "Ga", "Ti", "Ti", "Ti", "Ti", "Ti", "Ti", "Ga", "Ga", "Ga", "Ga", "Ga", "Ga", "Ga", "Ga", "Ga", "Ga", "Ga", "Ga", "Ga", "Ga", "Ga", "Ga", "Ga", "Ga"], "cartesian_positions_angstrom": [[-3.946, 6.658, -18.353], [-1.176, 2.654, -18.338], [-6.07, 3.622, -18.361], [-8.882, 7.551, -18.221], [-6.773, 10.666, -18.146], [1.011, 5.714, -18.137], [-4.435, 9.1, -17.438], [-11.744, 7.179, -17.543], [-9.498, 10.13, -17.511], [-6.614, 6.044, -17.381], [-3.898, 2.468, -17.441], [-1.822, 5.119, -17.418], [0.836, 3.51, -16.588], [-6.934, 8.398, -16.375], [-2.232, 7.55, -16.352], [-4.408, 4.925, -16.348], [-8.992, 5.416, -16.266], [-1.984, 1.257, -16.181], [-7.722, 11.14, -15.836], [-9.806, 7.915, -15.858], [0.07, 5.934, -15.635], [-8.469, 4.488, -13.987], [-2.119, 8.777, -13.927], [-4.254, 4.385, -13.956], [-2.168, 2.707, -13.926], [-6.34, 8.869, -13.803], [-8.433, 10.593, -13.633], [-0.104, 4.457, -13.704], [2.141, 3.021, -13.634], [-8.502, 6.01, -11.8], [-4.242, 5.978, -11.802], [-6.359, 7.436, -11.697], [-2.155, 7.477, -11.7], [-2.155, 1.525, -11.623], [-10.569, 7.543, -11.565], [-0.016, 6.064, -11.605], [0.014, 0.191, -11.567], [-8.5, 4.5, -9.625], [-4.272, 4.497, -9.612], [-6.354, 8.919, -9.58], [-2.146, 8.934, -9.579], [-8.455, 10.512, -9.546], [-2.146, 2.97, -9.518], [-0.001, 4.49, -9.515], [-10.586, 8.993, -9.466], [-8.486, 6.022, -7.461], [-4.256, 6.032, -7.459], [-2.136, 7.503, -7.439], [-6.371, 7.495, -7.438], [-2.12, 1.495, -7.419], [0.012, 0.049, -7.422], [-0.008, 6.061, -7.416], [-10.601, 7.488, -7.402], [-8.496, 4.501, -5.309], [-4.248, 4.501, -5.309], [-8.496, 10.502, -5.309], [0.0, 4.501, -5.309], [-6.372, 8.954, -5.309], [-2.124, 8.954, -5.309], [-10.62, 8.954, -5.309], [-2.124, 2.953, -5.309], [-8.496, 6.048, -3.186], [-6.372, 7.501, -3.186], [-4.248, 6.048, -3.186], [-2.124, 7.501, -3.186], [0.0, 0.047, -3.186], [-10.62, 7.501, -3.186], [0.0, 6.048, -3.186], [-2.124, 1.5, -3.186], [-8.496, 4.501, -1.062], [-4.248, 4.501, -1.062], [-8.496, 10.502, -1.062], [0.0, 4.501, -1.062], [-6.372, 8.954, -1.062], [-2.124, 8.954, -1.062], [-10.62, 8.954, -1.062], [-2.124, 2.953, -1.062], [-8.496, 6.048, 1.062], [-6.372, 7.501, 1.062], [-4.248, 6.048, 1.062], [-2.124, 7.501, 1.062], [0.0, 0.047, 1.062], [-10.62, 7.501, 1.062], [0.0, 6.048, 1.062], [-2.124, 1.5, 1.062], [-8.496, 4.501, 3.186], [-4.248, 4.501, 3.186], [-8.496, 10.502, 3.186], [0.0, 4.501, 3.186], [-6.372, 8.954, 3.186], [-2.124, 8.954, 3.186], [-10.62, 8.954, 3.186], [-2.124, 2.953, 3.186], [-8.496, 6.048, 5.309], [-6.372, 7.501, 5.309], [-4.248, 6.048, 5.309], [-2.124, 7.501, 5.309], [0.0, 0.047, 5.309], [-10.62, 7.501, 5.309], [0.0, 6.048, 5.309], [-2.124, 1.5, 5.309], [-6.349, 8.982, 7.391], [2.092, 2.99, 7.378], [-8.505, 10.489, 7.411], [-8.456, 4.494, 7.431], [-2.144, 2.974, 7.433], [-2.086, 8.944, 7.451], [-4.242, 4.547, 7.489], [-0.021, 4.54, 7.494], [-10.636, 7.407, 9.367], [-6.347, 7.53, 9.477], [-0.078, 0.078, 9.493], [-8.46, 6.062, 9.542], [-2.163, 1.542, 9.576], [-4.21, 6.095, 9.649], [-2.087, 7.546, 9.62], [0.003, 6.048, 9.684], [-8.564, 10.418, 11.532], [-6.292, 8.942, 11.609], [-10.667, 8.73, 11.506], [-8.45, 4.584, 11.713], [-2.083, 8.97, 11.78], [0.033, 4.4, 11.81], [-4.186, 4.576, 11.828], [-2.137, 2.846, 11.81], [-6.395, 7.199, 13.604], [3.341, 5.134, 13.668], [-8.633, 5.726, 13.896], [-10.634, 7.306, 13.776], [-4.131, 5.336, 14.2], [-1.972, 1.553, 14.191], [0.568, 4.444, 14.248], [-2.067, 7.949, 14.216], [-7.299, 9.446, 14.526], [-6.752, 4.575, 15.244], [0.045, 6.823, 15.303], [-4.613, 7.806, 15.28], [-1.882, 3.89, 15.318], [-11.803, 5.806, 15.418], [-9.706, 8.893, 15.445], [-7.533, 7.234, 16.084], [2.412, 5.402, 16.056], [0.351, 2.327, 16.072], [-5.292, 10.314, 16.191], [-4.596, 3.36, 16.208], [-2.504, 6.276, 16.257], [-3.052, 8.829, 17.065], [-0.223, 4.873, 17.06], [-8.02, 9.84, 17.17], [-5.218, 5.873, 17.012], [-2.36, 1.871, 16.971], [-10.129, 6.852, 17.089], [-5.783, 8.361, 17.899], [-2.921, 4.388, 17.972], [2.0, 3.432, 17.908], [-7.864, 5.387, 17.919], [-0.788, 7.421, 17.947], [-0.117, 0.437, 17.904], [-3.518, 6.963, 18.833], [-0.676, 2.967, 18.832], [-8.489, 7.944, 18.905], [-5.628, 3.997, 18.861], [1.454, 5.994, 18.816], [-6.335, 10.968, 18.902], [-1.268, 5.525, 19.716], [-11.189, 7.529, 19.73], [-6.253, 6.515, 19.734], [-3.382, 2.529, 19.757], [-9.077, 10.515, 19.733], [-4.121, 9.512, 19.703], [-1.885, 8.054, 20.564], [0.951, 4.084, 20.552], [-6.84, 9.05, 20.621], [-3.984, 5.096, 20.593], [-1.173, 1.071, 20.558], [-8.97, 6.063, 20.652], [-4.578, 7.634, 21.479], [-1.704, 3.675, 21.549], [-9.493, 8.611, 21.564], [-6.718, 4.634, 21.503], [0.357, 6.617, 21.52], [-11.646, 5.59, 21.536], [-2.306, 6.185, 22.436], [0.516, 2.189, 22.304], [-7.275, 7.172, 22.499], [-4.444, 3.22, 22.286], [2.576, 5.179, 22.378], [-5.146, 10.156, 22.419]]}}, {"contact_face": "(103)", "contact_strains_percent": [1.8, -6.7], "area_angstrom2": 51.0, "formula": "As15Ga30In26P13Ti12", "electron_barrier_eV": -0.17, "hole_barrier_eV": 0.92, "interface_energy_J_per_m2": 0.98, "rough_electron_barriers_at_the_semiconductors_upper_and_lower_faces_from_the_field_in_its_middle_eV": [-0.31, -0.04], "k_mesh": [4, 4, 1], "largest_force_eV_per_angstrom": 0.076, "relaxation_settled": true, "thickest_mixed_layer_angstrom": 0.5, "contact_atoms": 42, "contact_atoms_over_3.6_angstrom_from_the_semiconductors": 27, "structure_from_the_learned_potential": {"lattice_angstrom": [[4.248, 6.001, 0.0], [-4.248, 6.001, 0.0], [-0.444, -3.547, 41.271]], "species": ["Ga", "Ga", "Ti", "Ti", "Ga", "Ga", "Ti", "Ga", "Ga", "Ga", "As", "As", "In", "As", "In", "In", "In", "P", "P", "As", "As", "In", "In", "In", "P", "In", "P", "As", "As", "In", "In", "In", "P", "In", "P", "As", "As", "In", "In", "In", "P", "In", "P", "As", "As", "In", "In", "In", "P", "In", "P", "In", "In", "As", "As", "P", "In", "In", "P", "In", "In", "As", "As", "Ti", "Ga", "P", "Ti", "Ti", "Ga", "Ga", "Ga", "Ga", "Ga", "Ga", "Ti", "Ti", "Ga", "Ga", "Ga", "Ga", "Ga", "Ga", "Ti", "Ti", "Ga", "Ga", "Ga", "Ga", "Ga", "Ga", "Ti", "Ti", "Ga", "Ga", "Ga", "Ga"], "cartesian_positions_angstrom": [[-0.277, 4.233, -18.587], [-2.279, 7.073, -18.567], [-0.274, 8.946, -18.022], [1.909, 5.861, -18.013], [-2.469, 4.522, -17.174], [-0.33, 1.452, -17.171], [1.519, 3.219, -16.965], [-0.648, 11.016, -16.17], [1.463, 7.775, -16.147], [-0.108, 5.381, -16.116], [-1.159, 7.626, -15.854], [0.032, 4.327, -13.882], [2.054, 8.884, -13.83], [0.066, 10.687, -13.815], [-1.942, 9.017, -13.569], [0.048, 5.962, -11.747], [-0.028, 0.168, -11.67], [2.072, 7.535, -11.646], [-2.055, 7.448, -11.603], [0.023, 4.465, -9.582], [0.003, 10.549, -9.582], [2.104, 8.981, -9.526], [-2.079, 8.953, -9.508], [0.01, 6.033, -7.446], [2.119, 7.502, -7.434], [-0.001, 0.059, -7.424], [-2.109, 7.485, -7.419], [0.0, 10.502, -5.309], [0.0, 4.501, -5.309], [-2.124, 8.954, -5.309], [2.124, 8.954, -5.309], [0.0, 0.047, -3.186], [-2.124, 7.501, -3.186], [0.0, 6.048, -3.186], [2.124, 7.501, -3.186], [0.0, 10.502, -1.062], [0.0, 4.501, -1.062], [-2.124, 8.954, -1.062], [2.124, 8.954, -1.062], [0.0, 0.047, 1.062], [-2.124, 7.501, 1.062], [-0.0, 6.048, 1.062], [2.124, 7.501, 1.062], [0.0, 10.502, 3.186], [0.0, 4.501, 3.186], [-2.124, 8.954, 3.186], [2.124, 8.954, 3.186], [0.0, 0.047, 5.309], [-2.124, 7.501, 5.309], [-0.0, 6.048, 5.309], [2.124, 7.501, 5.309], [2.088, 3.017, 7.371], [2.146, 8.914, 7.43], [0.03, 10.45, 7.435], [-0.05, 4.534, 7.478], [2.155, 7.336, 9.492], [-4.134, 5.949, 9.547], [-0.106, 6.145, 9.55], [-2.189, 7.661, 9.541], [1.159, 2.689, 11.789], [2.43, 8.047, 11.903], [-0.084, 5.018, 11.97], [-3.594, 5.28, 12.104], [-1.538, 6.763, 13.139], [2.23, 5.299, 13.249], [0.114, 8.402, 13.592], [-2.291, 3.944, 13.918], [-0.019, 0.933, 13.95], [1.971, 2.903, 14.558], [-0.091, 5.512, 14.815], [1.98, 7.415, 15.072], [-0.103, 10.563, 15.289], [-2.335, 6.31, 15.699], [-0.257, 3.155, 15.708], [-0.239, 8.017, 16.227], [1.887, 5.005, 16.296], [-2.396, 3.789, 16.904], [-0.28, 0.782, 16.918], [-0.278, 5.601, 17.546], [1.832, 2.583, 17.487], [1.77, 7.395, 18.026], [-0.349, 10.362, 18.089], [-2.513, 6.13, 18.631], [-0.394, 3.126, 18.617], [-0.41, 7.888, 19.244], [1.701, 4.884, 19.258], [-2.548, 3.72, 19.87], [-0.44, 0.714, 19.835], [-0.48, 5.497, 20.41], [1.647, 2.484, 20.387], [-0.551, 10.259, 20.995], [1.606, 7.233, 20.988], [-2.69, 6.041, 21.59], [-0.524, 3.059, 21.569], [-0.522, 7.858, 22.205], [1.575, 4.83, 22.325]]}, "structure_relaxed_in_r2scan": {"lattice_angstrom": [[4.248, 6.001, 0.0], [-4.248, 6.001, 0.0], [-0.448, -3.529, 41.292]], "species": ["Ga", "Ga", "Ti", "Ti", "Ga", "Ga", "Ti", "Ga", "Ga", "Ga", "As", "As", "In", "As", "In", "In", "In", "P", "P", "As", "As", "In", "In", "In", "P", "In", "P", "As", "As", "In", "In", "In", "P", "In", "P", "As", "As", "In", "In", "In", "P", "In", "P", "As", "As", "In", "In", "In", "P", "In", "P", "In", "In", "As", "As", "P", "In", "In", "P", "In", "In", "As", "As", "Ti", "Ga", "P", "Ti", "Ti", "Ga", "Ga", "Ga", "Ga", "Ga", "Ga", "Ti", "Ti", "Ga", "Ga", "Ga", "Ga", "Ga", "Ga", "Ti", "Ti", "Ga", "Ga", "Ga", "Ga", "Ga", "Ga", "Ti", "Ti", "Ga", "Ga", "Ga", "Ga"], "cartesian_positions_angstrom": [[-0.256, 4.198, -18.625], [-2.319, 7.056, -18.554], [-0.274, 8.937, -18.008], [1.896, 5.87, -18.01], [-2.487, 4.564, -17.25], [-0.322, 1.432, -17.111], [1.484, 3.226, -16.953], [-0.655, 10.989, -16.178], [1.482, 7.81, -16.142], [-0.159, 5.38, -16.125], [-1.09, 7.679, -15.833], [0.016, 4.32, -13.888], [2.05, 8.867, -13.825], [0.056, 10.684, -13.819], [-1.956, 9.02, -13.568], [0.044, 5.959, -11.768], [-0.044, 0.162, -11.681], [2.062, 7.537, -11.633], [-2.067, 7.439, -11.596], [0.018, 4.463, -9.591], [-0.001, 10.547, -9.586], [2.101, 8.971, -9.525], [-2.083, 8.943, -9.514], [0.011, 6.021, -7.461], [2.118, 7.503, -7.42], [-0.003, 0.048, -7.439], [-2.11, 7.485, -7.41], [0.0, 10.502, -5.309], [0.0, 4.501, -5.309], [-2.124, 8.954, -5.309], [2.124, 8.954, -5.309], [0.0, 0.047, -3.186], [-2.124, 7.501, -3.186], [0.0, 6.048, -3.186], [2.124, 7.501, -3.186], [0.0, 10.502, -1.062], [0.0, 4.501, -1.062], [-2.124, 8.954, -1.062], [2.124, 8.954, -1.062], [0.0, 0.047, 1.062], [-2.124, 7.501, 1.062], [0.0, 6.048, 1.062], [2.124, 7.501, 1.062], [0.0, 10.502, 3.186], [0.0, 4.501, 3.186], [-2.124, 8.954, 3.186], [2.124, 8.954, 3.186], [0.0, 0.047, 5.309], [-2.124, 7.501, 5.309], [0.0, 6.048, 5.309], [2.124, 7.501, 5.309], [2.105, 3.011, 7.394], [2.165, 8.919, 7.431], [0.045, 10.454, 7.407], [-0.031, 4.536, 7.455], [2.192, 7.347, 9.467], [-4.097, 5.944, 9.539], [-0.064, 6.16, 9.535], [-2.153, 7.668, 9.549], [1.003, 2.624, 11.757], [2.328, 8.048, 11.895], [0.056, 5.087, 11.985], [-3.462, 5.261, 12.05], [-1.56, 6.777, 13.086], [2.26, 5.337, 13.24], [0.075, 8.422, 13.593], [-2.297, 3.888, 13.922], [-0.015, 0.912, 13.946], [1.942, 2.873, 14.561], [-0.111, 5.522, 14.794], [1.993, 7.414, 15.104], [-0.142, 10.509, 15.219], [-2.353, 6.304, 15.701], [-0.271, 3.157, 15.71], [-0.244, 7.974, 16.24], [1.879, 4.998, 16.302], [-2.418, 3.771, 16.922], [-0.284, 0.768, 16.941], [-0.311, 5.563, 17.518], [1.818, 2.565, 17.471], [1.762, 7.383, 18.066], [-0.361, 10.359, 18.08], [-2.525, 6.116, 18.645], [-0.39, 3.13, 18.627], [-0.42, 7.886, 19.258], [1.694, 4.88, 19.279], [-2.548, 3.71, 19.888], [-0.452, 0.73, 19.856], [-0.491, 5.506, 20.408], [1.63, 2.5, 20.388], [-0.55, 10.273, 21.012], [1.583, 7.248, 21.017], [-2.684, 6.028, 21.608], [-0.533, 3.061, 21.607], [-0.566, 7.877, 22.2], [1.578, 4.854, 22.378]]}}], "notes_on_the_results": {"notes": ["at electron barriers under 0.10 eV the Fermi level is inside r²SCAN's own conduction band, whose electrons may hold the barrier up", "the search could add or remove atoms at the chemical potentials given, as if from a reservoir, and the interface energy includes what that gained; had the two crystals been their only source, with pure elements left over or the alloy's proportions shifted, the same cells would give 1.34 J/m², or less if those elements reacted in turn"]}, "run_times": ["structure search with the learned potential PET-MAD, 3 runs (96 to 192 atoms): 770 to 1,229 s each on 16 vCPUs (AMD EPYC).", "r²SCAN relaxation of a contact's cell in our DFT code, 2 runs (188 to 192 atoms): 101 to 142 s each on 32 vCPUs (AMD EPYC).", "r²SCAN single point of a contact's cell in our DFT code, 2 runs (188 to 192 atoms): 123 to 136 s each on 32 vCPUs (AMD EPYC, Intel Xeon).", "r²SCAN single point of the bulk semiconductor in our DFT code (4 atoms): 8 s on 16 vCPUs (Intel Xeon).", "r²SCAN single points of the bulk references in our DFT code, 6 runs (1 to 4 atoms): 6 to 19 s each on 8 vCPUs (AMD EPYC, Intel Xeon).", "r²SCAN single points of the bulk references in our DFT code (2 atoms): 6 s on 16 vCPUs (AMD EPYC).", "r²SCAN relaxation of a contact's cell in our DFT code (96 atoms): 64 s on 16 vCPUs (AMD EPYC).", "r²SCAN single point of a contact's cell in our DFT code (96 atoms): 58 s on 16 vCPUs (AMD EPYC)."]}